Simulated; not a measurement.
{"formula": "MgCdSe2", "space_group": "P-4m2", "property": "point defect", "of": {"defect": "Mg vacancy"}, "method": {"name": "HSE06 supercell at one k-point, with the atoms held where r²SCAN+rVV10 left them after a search in PBEsol, and corrected for its size", "program": "VASP 6.6.1, with our DFT code for the band gap and the permittivities, and pydefect 0.10.1 for the correction", "known_error": "This sort of defect wasn't checked systematically, but donors' levels deeper than 0.1 eV were 0.3 eV from measured ones on average, and anion vacancies' 0.5 eV; it binds localised holes less deeply than our study in r²SCAN, by up to 2 eV in the widest gaps."}, "notes": ["Charges from +4 to −2 were calculated, in a supercell of 48 atoms whose images lie 11.3 Å apart. There, at one mean-value k-point, away from Γ, VASP relaxed 39 defect structures with PBEsol, and then, with r²SCAN+rVV10, the best at each charge that the defect held. A relaxation stops, often at its first step in the second functional, once it is predicted to gain under 4 meV more in the first or 8 meV in the second, and that gain is counted. One that runs out of steps may have up to 50 meV left. The size correction (after Kumagai and Oba) uses a static permittivity of 7.9 to 8.1 by axis.", "VASP then ran HSE06 on six of the defect's structures and on the perfect cell, with the atoms held. Those are the states that were stable in r²SCAN or might become so, and the hybrid hasn't tested any other charge. The valence-band top is the perfect cell's highest level, moved by r²SCAN's step from its k-point to the true top, and the gap of 2.5 eV is HSE06's by our DFT code.", "At a charge of 0 or above, the vacancy's holes can bond the anions around it in many ways. So further starting structures brought those anions together, or moved one towards the empty site. The most promising new structures, if any, were also relaxed in r²SCAN+rVV10, and count where it finds them clearly lower. A still lower one isn't ruled out.", "The remaining notes are on the crystal's structure and ground state.", "The gap in r²SCAN+rVV10 is typically 20 to 30% too narrow, by our tests."], "caution": "Some of these results are doubtful; see the notes after them.", "values": {"host_band_gap_eV": 2.49, "stable_charges": [2, 0, -2], "further_charges_may_be_stable": true, "transition_levels": [{"charges": "+2/0", "above_valence_band_eV": 0.75, "below_conduction_band_eV": 1.74}, {"charges": "0/-2", "above_valence_band_eV": 1.14, "below_conduction_band_eV": 1.36}]}, "structure": {"cell": {"a": 4.263, "c": 5.982}, "sites": [["Mg", "1a", 0, 0, 0], ["Cd", "1c", 0.5, 0.5, 0.5], ["Se", "2g", 0, 0.5, 0.2389]], "relaxed_in": "r²SCAN+rVV10", "starting_structure": "a calculated one, made by putting other elements into a structure from the Materials Project or the Crystallography Open Database and relaxing it with the learned potential PET-OMat"}, "ground_state": {"method": "r²SCAN+rVV10", "program": "our DFT code", "energy_above_hull_meV_per_atom": 14, "magnetic_order": "none"}, "notes_on_the_results": {"notes": ["As the Fermi level rises through the gap, the defect's charge goes from +2 to 0, then −2. (+2/0) lies 0.75 eV above the valence-band top and 1.74 eV below the conduction-band bottom. It takes more than one electron at once, and there the charge +1 lies at most 0.75 eV higher (which is what a free hole adds to the charge of 0), so the size of any negative U isn't known. (0/−2) lies 1.14 eV above the valence-band top and 1.36 eV below the conduction-band bottom. It takes more than one electron at once, but there the charge −1 lies 0.00 eV higher, so near that a negative U isn't shown.", "Counting from the valence-band top, the study from r²SCAN+rVV10's energies, in the same gap, has (+2/−1) unsettled at 0.58 eV; (−1/−2) at 1.54 eV. That study's energy at a charge of −1 isn't plain r²SCAN's, whose self-interaction tends to spread a carrier. The trapped hole's energy is taken from its orbital, as calculated in the same structure without that carrier.", "At a charge of −2, its 4 nearest Se (at first 2.57 Å away) move about 0.15 Å inwards. At a charge of 0, its 4 nearest Se (at first 2.57 Å away) move by 0.2 to 0.6 Å inwards, and two Se have formed a bond of 2.42 Å. At a charge of +2, one Se atom nearby moves 3.2 Å, into the empty site, and then has 3 Se at 2.55 to 2.62 Å.", "With self-interaction taken out, the study in r²SCAN traps a hole 1.54 eV from the valence-band top, at a charge of −1. Methods can differ by half an eV or more on such a carrier, even on one structure.", "At a charge of +2 it has in effect become Se on Mg's site beside a vacancy of Se. No barrier to that change was calculated, so a plain vacancy may persist, with other levels. Only the nearest neighbours are listed, so longer bonds may be left out.", "HSE06 often makes so wide a gap too narrow, by a few tenths of an eV or, in the widest, by over 2 eV, so levels may lie further from one edge or both than is given, and one just inside the true gap may be missed."]}, "run_times": {"this_property": ["Our DFT code, r²SCAN single point, 2 runs (4 atoms): 6 s (96 k-points) and 6 s (360 k-points) on 4 vCPUs.", "Our DFT code, r²SCAN single point with band energies, 3 runs (4 atoms): from 7 s (96 k-points, bands at 78 k-points) to 11 s (245 k-points, bands at 4 k-points) on 4 vCPUs, summing to 27 s.", "Our DFT code, HSE06 single point (4 atoms, 108 k-points): 13 s on 16 vCPUs (AMD EPYC).", "Our DFT code, r²SCAN DFPT Γ-point phonons, permittivity and Born charges with their ground state (4 atoms, 150 k-points, further k-points of its own for the field's response): 60 s on 4 vCPUs (AMD EPYC).", "pydefect, finite-size charge corrections, 51 runs: 2 to 5 s each on 4 vCPUs, summing to 2.1 min.", "Its runs, timed or not, include those on the perfect crystal, and the semilocal search for the defect's structures."]}}